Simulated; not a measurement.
{"formula": "SrCa2(TeO3)3", "space_group": "P2_1", "property": "dielectric response", "method": {"name": "r²SCAN perturbation theory, at 0 K", "program": "dft", "known_error": "In our tests against measurements, in r²SCAN, electronic permittivities of main-group and closed-shell compounds were typically 4% too high (65 crystals), and static ones under 20 were 4% off (85, mostly measured at room temperature)."}, "notes": ["The indices and the reflectance, at normal incidence, hold well below the gap and above the vibrations, and the polarisability is by Clausius and Mossotti's relation. A single permittivity is a mean over directions, and the single index and the reflectance follow from the mean electronic permittivity. The principal indices are listed lowest first, and the birefringence is their spread.", "Tensors have x along a and y in the plane of a and b, and a Born tensor is that of the atom at its site's listed position, with a row for each direction of the field. An element's sites are numbered in the structure's order.", "The listed frequencies are harmonic, at Γ and transverse, with each degenerate set given once. Stability away from Γ wasn't calculated.", "The static permittivity is for a cell that keeps its shape, so it leaves out any part from a piezoelectric strain.", "The values leave out spin–orbit coupling.", "The remaining notes are on the crystal's structure and ground state.", "The gap in r²SCAN is typically 20 to 30% too narrow, by our tests."], "values": {"static_permittivity": 9.02, "electronic_permittivity": 3.22, "ionic_permittivity": 5.8, "refractive_index": 1.79, "principal_refractive_indices": [1.756, 1.806, 1.822], "birefringence": 0.066, "reflectance_below_the_gap": 0.081, "electronic_polarisability_Å3_per_formula_unit": 27.0, "static_permittivity_tensor": [[7.25, 0, -0.62], [0, 10.8, 0], [-0.62, 0, 8.99]], "electronic_permittivity_tensor": [[3.12, 0, -0.07], [0, 3.32, 0], [-0.07, 0, 3.23]], "born_charges_e": [{"site": "Sr", "mean": 2.41, "tensor": [[2.38, 0.07, -0.04], [-0.02, 2.35, -0.07], [0.47, -0.16, 2.49]]}, {"site": "Ca1", "mean": 2.6, "tensor": [[2.7, 0.15, 0.05], [-0.07, 2.61, 0.18], [-0.18, 0.08, 2.49]]}, {"site": "Ca2", "mean": 2.6, "tensor": [[2.32, -0.17, -0.13], [0.02, 2.94, 0.07], [-0.21, -0.24, 2.53]]}, {"site": "Te1", "mean": 2.9, "tensor": [[2.23, 0.04, -0.67], [0.18, 3.51, 0.47], [-0.42, 0.8, 2.95]]}, {"site": "Te2", "mean": 2.47, "tensor": [[2.23, -0.05, -0.59], [-0.11, 2.56, 0.1], [-0.84, -0.14, 2.62]]}, {"site": "Te3", "mean": 2.8, "tensor": [[2.4, -0.26, 0.49], [-0.16, 2.9, -0.32], [0.37, -0.33, 3.09]]}, {"site": "O1", "mean": -1.73, "tensor": [[-2.26, -0.23, 0.38], [-0.41, -1.5, -0.01], [0.64, -0.04, -1.43]]}, {"site": "O2", "mean": -1.73, "tensor": [[-1.75, 0.5, -0.04], [1.12, -2.09, 0.09], [0.3, -0.09, -1.33]]}, {"site": "O3", "mean": -1.68, "tensor": [[-1.83, -0.48, 0.1], [-0.64, -1.85, -0.16], [-0.19, -0.25, -1.36]]}, {"site": "O4", "mean": -1.77, "tensor": [[-1.25, -0.07, 0.2], [0.23, -2.13, 0.66], [-0.19, 0.27, -1.92]]}, {"site": "O5", "mean": -1.73, "tensor": [[-1.66, -0.41, -0.05], [-0.89, -1.97, 0.18], [0.45, 0.52, -1.57]]}, {"site": "O6", "mean": -1.83, "tensor": [[-1.25, 0.37, 0.43], [-0.03, -2.26, -0.95], [-0.01, -0.62, -2.0]]}, {"site": "O7", "mean": -1.79, "tensor": [[-1.55, 0.46, 0.22], [0.77, -2.38, -0.41], [0.1, -0.13, -1.46]]}, {"site": "O8", "mean": -1.77, "tensor": [[-1.15, 0.19, 0.52], [0.16, -1.38, -0.45], [-0.03, -0.48, -2.79]]}, {"site": "O9", "mean": -1.73, "tensor": [[-1.56, 0.16, -0.86], [-0.04, -1.31, 0.37], [-0.25, 0.29, -2.32]]}], "infrared_active_frequencies_cm-1": [44, 55, 57, 62, 65, 72, 74, 79, 81, 84, 86, 96, 100, 105, 111, 116, 118, 122, 125, 130, 131, 136, 139, 141, 145, 151, 154, 167, 177, 178, 183, 188, 188, 190, 203, 205, 206, 213, 215, 217, 218, 230, 230, 232, 247, 255, 259, 273, 275, 281, 283, 299, 302, 325, 328, 343, 351, 352, 355, 367, 368, 379, 382, 384, 397, 413, 417, 435, 440, 677, 683, 686, 687, 688, 691, 698, 711, 728, 730, 746, 749, 765, 769, 783, 786, 792, 802], "permittivity_that_each_adds": [0.21, 0.19, 0.04, 0.39, 0.0, 0.02, 0.1, 0.33, 0.1, 0.04, 0.07, 0.07, 0.07, 0.29, 0.02, 0.03, 0.24, 0.05, 0.23, 0.06, 0.0, 0.04, 0.03, 0.03, 0.07, 0.02, 0.15, 0.08, 0.01, 0.01, 0.05, 0.04, 0.0, 0.09, 0.01, 0.08, 0.19, 0.14, 0.07, 0.05, 0.01, 0.02, 0.01, 0.01, 0.06, 0.09, 0.1, 0.09, 0.07, 0.14, 0.06, 0.15, 0.07, 0.17, 0.01, 0.0, 0.02, 0.01, 0.15, 0.1, 0.02, 0.02, 0.04, 0.0, 0.04, 0.06, 0.0, 0.01, 0.01, 0.02, 0.0, 0.18, 0.08, 0.02, 0.01, 0.03, 0.06, 0.0, 0.08, 0.02, 0.0, 0.01, 0.0, 0.02, 0.0, 0.0, 0.0], "other_optical_frequencies_cm-1": [], "highest_polar_longitudinal_frequency_cm-1": 802}, "structure": {"cell": {"a": 8.726, "b": 5.718, "c": 11.349, "beta": 109.95}, "sites": [["Sr", "2a", 0.0057, 0, 0.1392], ["Ca", "2a", 0.0205, 0.9427, 0.6155], ["Ca", "2a", 0.302, 0.9937, 0.9482], ["Te", "2a", 0.2585, 0.4967, 0.1712], ["Te", "2a", 0.3072, 0.9174, 0.4798], ["Te", "2a", 0.3325, 0.4389, 0.7534], ["O", "2a", 0.0773, 0.4323, 0.2172], ["O", "2a", 0.1598, 0.1483, 0.4845], ["O", "2a", 0.1629, 0.2394, 0.7538], ["O", "2a", 0.1714, 0.7312, 0.0522], ["O", "2a", 0.1819, 0.6822, 0.5158], ["O", "2a", 0.2038, 0.2553, 0.0514], ["O", "2a", 0.2358, 0.7094, 0.7911], ["O", "2a", 0.2655, 0.8826, 0.3095], ["O", "2a", 0.4633, 0.3389, 0.9137]], "relaxed_in": "r²SCAN", "starting_structure": "a calculated one from the Materials Project"}, "ground_state": {"method": "r²SCAN", "program": "dft", "energy_above_hull_meV_per_atom": 6, "magnetic_order": "none"}, "notes_on_the_results": {"notes": ["Of the 5.80 that the ions add to the mean permittivity, 0.39 comes from the vibration at 62 cm⁻¹ (kinetic energy 63% Te, 20% O and 10% Sr). The lowest vibration that adds 0.1 or more is at 44 cm⁻¹ (55% Te and 25% O), and adds 0.21. The polar vibrations' mean frequency, weighted by what each adds and taken over inverse squares, is 105 cm⁻¹.", "The lowest optical vibration's kinetic energy is 55% Te and 25% O, and the highest one's 92% O."]}, "run_times": {"this_property": ["r²SCAN DFPT Γ-point phonons, permittivity and Born charges with their ground state (30 atoms, 24 k-points, further k-points of its own for the field's response): 2.4 min on 16 vCPUs (Intel Xeon)."]}}